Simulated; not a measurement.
{"material": "amorphous BaCaO₂ on GaN", "family": "amorphous insulators on GaN and silicon carbide", "design": {"channel": "GaN", "host": "Ca", "guest": "Ba", "share": 0.5, "nitrogen": 0}, "what": "one cell of amorphous BaCaO₂", "formula": "Ba25Ca25O50", "method": "Quenched from the melt with the learned potential PET-MAD, which also gave the vibrations, and relaxed with its cell in r²SCAN (our DFT code). The gap with vibrations is from one snapshot, so its difference from the gap at rest is noisy. A gap is at Γ. It passes over one filled level for every 20 anions, and up to as many empty ones that are spread over fewer than ten atoms. Our DFT code is version 0.2.0, and VASP is version 6.6.1, in our patched build r10. PET-MAD gives forces in two ways, as the gradient of its energy and by a quicker direct prediction, which needn't agree with it. This cell was quenched with the gradient, and the glasses in the method's own check against measurements with the direct forces. The optical permittivity is from r²SCAN in VASP.", "check_against_measurements": {"summary": "Barriers for holes were compared with 18 photoemission values from three groups, mostly of simple oxides on GaN. A change of insulator within one group's values was 0.63 eV off, against 1.03 eV for predicting no change, but among the metal oxides alone it was hardly better than predicting no change. Barriers for electrons failed the same check (1.6 eV off, no better than no change), and oxynitrides, the interface's own dipole and the other properties are unchecked.", "properties": {"barrier for holes": {"bar": "missed, with an error in a change of 0.63 eV, where 0.5 was allowed and predicting no change gives 1.03", "least_change_taken_as_resolved": "0.65 eV"}}, "failed": {"barrier for electrons": "an error in a change of 1.63 eV, against a bar of 0.50 and 1.60 for predicting no change"}}, "known_limit": "Against 12 measured cases on GaN and SiC, ten of this method's conduction edges were within about 0.8 eV, as often high as low. MgO's was about 3 eV too low, and that of an oxide of Al and Ti 1.5 eV too high. So a change in the barrier for electrons between insulators was no better than predicting none.", "caveats": ["By our own rule, a cell is partly crystallised if its cations' strongest Bragg peak is over half a perfect crystal's. Glassy ones have 0.15 to 0.4 of it, and some lie between.", "The hybrid's gaps of these glasses can miss those of real films by about 2 eV either way. Silica's is 9.9 eV against a measured 8.9 (Afanas'ev and Stesmans, 2000), and MgO's barriers on GaN are 2.3 eV for holes and 0.1 for electrons, against a measured 1.2 and 2.8 (Supardan and colleagues, 2019)."], "quench_ps": 13.8, "partly_crystallised": false, "density_g_cm3": 4.314, "optical_permittivity_zz": 3.565, "gap_ev": {"r2scan": 2.531, "hse06": 3.446, "dielectric_dependent_pbe0": 4.413, "dielectric_dependent_pbe0_with_vibrations": 4.25}, "cations": {"Ba": {"anions_around": 4.96, "median_bond_angstrom": 2.658}, "Ca": {"anions_around": 4.88, "median_bond_angstrom": 2.321}}, "largest_force_left_ev_angstrom": 0.046, "structure_from_learned_potential": {"lattice_angstrom": [[12.642, 0.0, 0.0], [0.0, 12.642, 0.0], [0.0, 0.0, 12.642]], "sites_fractional": [["Ba", 0.5005, 0.7635, 0.1109], ["Ba", 0.0978, 0.8174, 0.7211], ["Ba", 0.4524, 0.3168, 0.0574], ["Ca", 0.2915, 0.8048, 0.9126], ["Ca", 0.6142, 0.5617, 0.8145], ["Ca", 0.4145, 0.3437, 0.7819], ["O", 0.2472, 0.6639, 0.0423], ["Ba", 0.6507, 0.5424, 0.5184], ["O", 0.0749, 0.12, 0.0185], ["O", 0.5001, 0.4851, 0.6936], ["O", 0.6436, 0.1742, 0.33], ["O", 0.3103, 0.4191, 0.9303], ["O", 0.233, 0.6881, 0.7773], ["Ba", 0.8596, 0.6577, 0.7128], ["Ca", 0.3988, 0.3959, 0.5605], ["O", 0.4619, 0.2279, 0.6389], ["O", 0.4592, 0.7244, 0.8933], ["O", 0.5901, 0.8618, 0.2551], ["Ca", 0.8884, 0.4335, 0.4188], ["O", 0.1246, 0.8471, 0.2684], ["Ca", 0.5859, 0.5261, 0.1442], ["O", 0.4438, 0.3221, 0.4023], ["Ba", 0.5208, 0.7533, 0.4007], ["O", 0.41, 0.5054, 0.138], ["Ba", 0.4419, 0.0586, 0.9454], ["O", 0.7239, 0.7351, 0.4531], ["Ba", 0.8922, 0.044, 0.6667], ["Ba", 0.0711, 0.9648, 0.4339], ["O", 0.6918, 0.6642, 0.1144], ["O", 0.8851, 0.5848, 0.3184], ["O", 0.8889, 0.3166, 0.0181], ["Ca", 0.074, 0.6798, 0.9869], ["O", 0.3311, 0.5577, 0.4932], ["Ca", 0.7147, 0.0403, 0.9317], ["O", 0.8456, 0.5366, 0.5606], ["Ca", 0.4016, 0.5691, 0.964], ["Ba", 0.6898, 0.3299, 0.9389], ["Ca", 0.1045, 0.2728, 0.6663], ["O", 0.0554, 0.4964, 0.0586], ["O", 0.9156, 0.8369, 0.5977], ["Ba", 0.0638, 0.6326, 0.2515], ["Ca", 0.2599, 0.7893, 0.1688], ["O", 0.7237, 0.3517, 0.4707], ["O", 0.6208, 0.1132, 0.0627], ["Ca", 0.5423, 0.8298, 0.7825], ["Ba", 0.389, 0.6544, 0.6679], ["Ba", 0.2392, 0.744, 0.4473], ["Ba", 0.5275, 0.0518, 0.2229], ["Ca", 0.7762, 0.1793, 0.4461], ["O", 0.212, 0.4311, 0.2821], ["Ba", 0.9879, 0.9204, 0.0852], ["O", 0.0798, 0.6332, 0.4575], ["O", 0.3056, 0.9656, 0.8214], ["Ba", 0.7752, 0.2028, 0.1687], ["O", 0.5656, 0.5397, 0.333], ["O", 0.5847, 0.995, 0.8178], ["O", 0.9353, 0.11, 0.4852], ["O", 0.9425, 0.7215, 0.1032], ["Ca", 0.6075, 0.359, 0.3275], ["Ca", 0.6058, 0.152, 0.7335], ["Ba", 0.7926, 0.736, 0.9611], ["Ca", 0.938, 0.4608, 0.9104], ["O", 0.6715, 0.3728, 0.1588], ["O", 0.9175, 0.3066, 0.2861], ["O", 0.1092, 0.8624, 0.9364], ["O", 0.5606, 0.4892, 0.9625], ["Ba", 0.8395, 0.3611, 0.6672], ["Ca", 0.9038, 0.6822, 0.474], ["Ba", 0.8439, 0.5025, 0.1472], ["Ca", 0.1489, 0.0305, 0.8796], ["O", 0.201, 0.903, 0.5677], ["O", 0.8134, 0.9201, 0.0046], ["O", 0.4832, 0.8332, 0.6054], ["Ca", 0.0297, 0.2307, 0.4], ["O", 0.0076, 0.3508, 0.7921], ["O", 0.515, 0.2378, 0.8727], ["O", 0.0272, 0.3555, 0.5224], ["O", 0.9874, 0.6227, 0.8507], ["O", 0.3579, 0.9096, 0.0809], ["Ba", 0.2173, 0.0519, 0.1637], ["Ba", 0.7728, 0.7739, 0.2525], ["Ba", 0.6991, 0.8751, 0.5839], ["Ca", 0.9581, 0.2037, 0.8882], ["O", 0.2433, 0.3862, 0.6507], ["O", 0.3582, 0.1821, 0.1715], ["O", 0.056, 0.1135, 0.7545], ["O", 0.167, 0.1443, 0.3354], ["O", 0.6782, 0.7242, 0.7556], ["O", 0.7771, 0.4801, 0.818], ["Ba", 0.3585, 0.9964, 0.6382], ["Ba", 0.1696, 0.4972, 0.8082], ["O", 0.7874, 0.1672, 0.8176], ["Ba", 0.0546, 0.3013, 0.132], ["Ca", 0.2348, 0.4912, 0.1017], ["Ca", 0.547, 0.1969, 0.4913], ["Ca", 0.383, 0.528, 0.3169], ["Ca", 0.1622, 0.4777, 0.4915], ["Ca", 0.2972, 0.2711, 0.3124], ["O", 0.6813, 0.101, 0.5738], ["O", 0.3614, 0.7117, 0.2846]]}, "structure_after_r2scan": {"lattice_angstrom": [[12.926, 0.3, 0.282], [0.3, 12.296, 0.443], [0.282, 0.443, 12.708]], "sites_fractional": [["Ba", 0.5401, 0.8369, 0.0479], ["Ba", 0.0982, 0.7932, 0.7273], ["Ba", 0.4745, 0.3077, 0.072], ["Ca", 0.2946, 0.8075, 0.9067], ["Ca", 0.6149, 0.5995, 0.8241], ["Ca", 0.4699, 0.3763, 0.8052], ["O", 0.2448, 0.6528, 0.0473], ["Ba", 0.6411, 0.5448, 0.5191], ["O", 0.0786, 0.109, 0.0211], ["O", 0.5203, 0.5252, 0.6983], ["O", 0.6552, 0.1698, 0.3482], ["O", 0.3269, 0.4104, 0.9265], ["O", 0.2463, 0.6692, 0.7967], ["Ba", 0.8602, 0.6571, 0.7028], ["Ca", 0.3818, 0.3811, 0.5669], ["O", 0.4909, 0.2584, 0.6629], ["O", 0.466, 0.7292, 0.8806], ["O", 0.5792, 0.8703, 0.2341], ["Ca", 0.8762, 0.4285, 0.4182], ["O", 0.1239, 0.8396, 0.2484], ["Ca", 0.5743, 0.5431, 0.1353], ["O", 0.4412, 0.3123, 0.4095], ["Ba", 0.5145, 0.7533, 0.3783], ["O", 0.4088, 0.4912, 0.1432], ["Ba", 0.4088, 0.0861, 0.9305], ["O", 0.7201, 0.7454, 0.4323], ["Ba", 0.8825, 0.0284, 0.6823], ["Ba", 0.0485, 0.9357, 0.446], ["O", 0.6906, 0.6723, 0.0836], ["O", 0.88, 0.5809, 0.3082], ["O", 0.892, 0.3145, 0.0237], ["Ca", 0.0863, 0.6629, 0.974], ["O", 0.32, 0.5497, 0.4996], ["Ca", 0.6986, 0.0589, 0.9659], ["O", 0.8303, 0.5355, 0.5575], ["Ca", 0.3931, 0.573, 0.9582], ["Ba", 0.7023, 0.3449, 0.9475], ["Ca", 0.0861, 0.2577, 0.6639], ["O", 0.0725, 0.4759, 0.0411], ["O", 0.9156, 0.8332, 0.5784], ["Ba", 0.0651, 0.6203, 0.2442], ["Ca", 0.2727, 0.7759, 0.1589], ["O", 0.7109, 0.3498, 0.4763], ["O", 0.6155, 0.1325, 0.1004], ["Ca", 0.5381, 0.8565, 0.7725], ["Ba", 0.3868, 0.6723, 0.6573], ["Ba", 0.2246, 0.7297, 0.4366], ["Ba", 0.5229, 0.067, 0.2572], ["Ca", 0.791, 0.1817, 0.4493], ["O", 0.2058, 0.43, 0.2938], ["Ba", 0.9978, 0.9085, 0.0851], ["O", 0.0649, 0.625, 0.4453], ["O", 0.3096, 0.9737, 0.8051], ["Ba", 0.7766, 0.1988, 0.18], ["O", 0.559, 0.5448, 0.3274], ["O", 0.576, 0.9904, 0.871], ["O", 0.9409, 0.0968, 0.4987], ["O", 0.9462, 0.706, 0.085], ["Ca", 0.6051, 0.3636, 0.3276], ["Ca", 0.6192, 0.1491, 0.7551], ["Ba", 0.8115, 0.7605, 0.9449], ["Ca", 0.9447, 0.4619, 0.9057], ["O", 0.6715, 0.3859, 0.1598], ["O", 0.9063, 0.2859, 0.3034], ["O", 0.1084, 0.8538, 0.9205], ["O", 0.5508, 0.4863, 0.9492], ["Ba", 0.8348, 0.3605, 0.6763], ["Ca", 0.8913, 0.6775, 0.4567], ["Ba", 0.8394, 0.511, 0.14], ["Ca", 0.149, 0.0254, 0.875], ["O", 0.2006, 0.8798, 0.567], ["O", 0.8029, 0.9292, 0.043], ["O", 0.4863, 0.8598, 0.5985], ["Ca", 0.0332, 0.2208, 0.4079], ["O", 0.0008, 0.3443, 0.7919], ["O", 0.5478, 0.2371, 0.8891], ["O", 0.0077, 0.3474, 0.5228], ["O", 0.0008, 0.6249, 0.8329], ["O", 0.3457, 0.9096, 0.0528], ["Ba", 0.2183, 0.0436, 0.176], ["Ba", 0.7626, 0.7822, 0.2276], ["Ba", 0.697, 0.8814, 0.5627], ["Ca", 0.9519, 0.1933, 0.8952], ["O", 0.2217, 0.3588, 0.6317], ["O", 0.3518, 0.1807, 0.177], ["O", 0.0411, 0.1006, 0.7606], ["O", 0.1745, 0.135, 0.3476], ["O", 0.6913, 0.7633, 0.7554], ["O", 0.7829, 0.4978, 0.8271], ["Ba", 0.333, 0.0013, 0.6105], ["Ba", 0.1819, 0.4684, 0.8039], ["O", 0.787, 0.1655, 0.8329], ["Ba", 0.0482, 0.2883, 0.1293], ["Ca", 0.243, 0.4714, 0.1047], ["Ca", 0.5753, 0.2174, 0.5155], ["Ca", 0.3812, 0.5215, 0.3203], ["Ca", 0.1497, 0.4632, 0.4846], ["Ca", 0.296, 0.264, 0.3209], ["O", 0.7003, 0.1035, 0.5959], ["O", 0.3565, 0.7055, 0.2905]]}, "run_times": ["r²SCAN and HSE06 on the channel's crystal in our DFT code (4 atoms): 11 s on 16 vCPUs (Intel Xeon).", "melt and quench of the insulator on the channel with PET-MAD, 10 runs (281 atoms): 590 to 2,289 s each on 16 vCPUs (AMD EPYC, Intel Xeon).", "r²SCAN relaxation of the stack in our DFT code, 10 runs (371 atoms): 544 to 1,800 s each on 16 vCPUs (AMD EPYC, Intel Xeon).", "melt, quench and vibrations of the glass with PET-MAD, on its energy's gradient, 6 runs (100 atoms): 3,034 to 3,297 s each on 4 vCPUs (AMD EPYC).", "r²SCAN relaxation of the glass in our DFT code, 6 runs (100 atoms): 319 to 1,118 s each on 16 vCPUs (AMD EPYC, Intel Xeon).", "levels of the glass in our DFT code, once with HSE06 and twice with dielectric-dependent PBE0, 6 runs (100 atoms): 306 to 804 s each on 16 vCPUs (AMD EPYC, Intel Xeon)."]}